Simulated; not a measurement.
{"formula": "CuInSn4", "space_group": "C2/c", "property": "relaxed structure and formation energy", "method": {"name": "r²SCAN", "program": "dft", "known_error": "On alloys and other crystals with few anions or none in our tests, it missed measured formation enthalpies by 0.05 eV per atom and volumes by 1.5% on average. Its competing phases and elements may have used any of our builds. Put on one zero, their energies agreed within 0.13 meV per atom in nine of ten, but about one magnetic run in fifty ended in another state."}, "notes": ["DFT took every step of the relaxation. No distortion of lower symmetry was looked for, except any that an order of spins or orbitals brings, so the crystal may be unstable against one.", "The values with spin–orbit coupling rest on a further run, with no atom moved. All the others leave it out.", "The hull is built from a list of measured and predicted phases of these elements, in the same method. Most of those were relaxed by a learned potential and then loosely by DFT, which in a few left the potential's cell as it was.", "In our tests the cohesive energies of 22 transition metals missed by 0.4 eV per atom on average, and a compound carries its elements' errors in proportion.", "The states at the Fermi level are averaged over about 0.1 eV.", "A label such as Sn1 counts that element's sites, in the structure's order.", "The formation energy is relative to fcc Cu, tetragonal In and grey Sn.", "Our list of phases has no other structure of this formula, so none was compared.", "r²SCAN puts grey tin, the reference for Sn, about 0.1 eV per atom too far below white tin, the metal (against the real difference in Mehl et al., arXiv:2010.07168). So a metal's formation energy can be about 0.1 eV too high for each Sn atom, as our fit to measured intermetallics also finds, with a wide scatter. That changes its energy above the hull only where elemental Sn is a competing phase."], "structure": {"cell": {"a": 10.227, "b": 10.817, "c": 5.401, "beta": 94.17}, "sites": [["Cu", "4e", 0, 0.0083, 0.25], ["In", "4e", 0, 0.4399, 0.25], ["Sn", "8f", 0.0997, 0.2053, 0.5319], ["Sn", "8f", 0.2262, 0.0938, 0.0411]], "relaxed_in": "r²SCAN", "before_relaxation": {"source": "a calculated one from the Alexandria database", "space_group": "C2/c", "cell": {"a": 9.882, "b": 11.343, "c": 5.572, "beta": 100.73}, "sites": [["Cu", "4e", 0, 0.011, 0.25], ["In", "4e", 0, 0.4283, 0.25], ["Sn", "8f", 0.1022, 0.1999, 0.5518], ["Sn", "8f", 0.2351, 0.0899, 0.0759]]}}, "values": {"formation_energy_eV_per_atom": 0.144, "energy_above_hull_meV_per_atom": 164, "cohesive_energy_eV_per_atom": 3.08, "band_gap_eV": 0.0, "states_at_fermi_level_per_eV_per_atom": 0.41, "unenhanced_sommerfeld_coefficient_mJ_per_K2_per_mol_of_atoms": 0.97, "density_g_per_cm3": 7.28, "volume_Å3_per_atom": 24.83, "magnetic_order": "none", "formation_energy_with_spin_orbit_eV_per_atom": 0.147, "band_gap_with_spin_orbit_eV": 0.0, "states_at_fermi_level_with_spin_orbit_per_eV_per_atom": 0.41, "dimensions_of_bonding": 3, "is_polar": false, "nearest_neighbours_Å": {"Cu–Cu": 2.71, "Cu–Sn": 2.77, "In–In": 3.0}, "neighbours": {"Cu": "2 Cu at 2.71 Å and 8 Sn at 2.77 to 2.92 Å", "In": "2 In at 3.00 Å and 6 Sn (2 at 3.09, 2 at 3.33 and 2 at 3.38 Å)", "Sn1": "2 Cu at 2.77 and 2.82 Å, 1 In at 3.09 Å and 8 Sn at 3.19 to 3.55 Å", "Sn2": "2 Cu at 2.80 and 2.92 Å, 8 Sn at 3.19 to 3.55 Å and 2 In at 3.33 and 3.38 Å"}, "lowest_mixture_of_other_formulas": [{"formula": "Sn", "share_of_atoms": 0.667}, {"formula": "CuIn", "space_group": "P6/mmm", "share_of_atoms": 0.333, "formation_energy_eV_per_atom": -0.061, "structure_is_from": "Alexandria"}], "energy_above_that_mixture_meV_per_atom": 164}, "notes_on_the_results": {"notes": ["No moments survive from a start with parallel spins."]}, "run_times": {"relaxation_and_ground_state": ["The learned potential PET-MAD, first guess at the structure, which DFT may not use (12 atoms): 12 s on 4 vCPUs (AMD EPYC).", "r²SCAN single point, 4 runs (12 atoms): from 13 s (120 k-points, light settings) to 15 s (30 k-points, spin-polarised) on 4 vCPUs (AMD EPYC), summing to 56 s.", "r²SCAN single point, 3 runs (12 atoms): from 9 s (300 k-points) to 20 s (135 k-points, spin-polarised, light settings) on 16 vCPUs, summing to 47 s.", "r²SCAN relaxation, 8 runs (12 atoms): from 9 s (48 k-points, 7 steps) to 71 s (150 k-points, 17 steps) on 16 vCPUs, summing to 4.7 min.", "r²SCAN single point with band energies (12 atoms, 168 k-points, bands at 222 k-points): 38 s on 16 vCPUs (Intel Xeon).", "r²SCAN single point with density of states (12 atoms, 64 k-points, 512-point k-mesh for the density of states): 17 s on 16 vCPUs (Intel Xeon).", "r²SCAN+SOC single point with density of states (12 atoms, 64 k-points, 512-point k-mesh for the density of states): 65 s on 16 vCPUs (Intel Xeon).", "Together these used 2.1 vCPU-hours."]}}